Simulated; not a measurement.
{"formula": "C9H5F3Hg", "space_group": "P2_12_12_1", "property": "electric field gradients and quadrupole couplings", "method": {"name": "r²SCAN+rVV10", "program": "dft", "known_error": "These runs use's own PAW data, which differ from the ground state's."}, "notes": ["The gradients are for atoms at rest. Vzz is the tensor's principal value of largest size. A coupling is the size of eQVzz/h, for the isotope's tabulated quadrupole moment Q (Stone, IAEA, INDC(NDS)-0833, 2021). A site's number counts its element's sites in the structure's order.", "Spin–orbit coupling is left out, which can move the gradients at and beside Hg. In our tests it moved some heavy elements' by next to nothing, and Bi's in Bi₂Se₃ by over half.", "We haven't compared a gradient at Hg with measurement, so the known error doesn't cover it.", "Our tests had no ²H. Where water or a CH₃, NH₃ or NH₄ group turns, a measured coupling is an average, and can be far smaller.", "The remaining notes are on the crystal's structure and ground state.", "In a crystal of molecules, the gap in r²SCAN+rVV10 was typically 35 to 45% narrower than by G₀W₀ in our tests.", "With spin–orbit coupling a gap in r²SCAN+rVV10 is usually too narrow, so it needn't be nearer the real one than the gap without."], "caution": "The crystal's structure or ground state is in some doubt; see the notes after the results.", "values": {"sites": {"Hg": {"Vzz_1e21_V_per_m2": -116, "asymmetry": 0.04, "Vzz_axis": "towards a neighbouring C", "isotope": "201Hg", "quadrupole_coupling_size_MHz": 1084, "highest_NQR_line_MHz": 542}, "C1": {"Vzz_1e21_V_per_m2": -4.56, "asymmetry": 0.04}, "C2": {"Vzz_1e21_V_per_m2": 3.01, "asymmetry": 0.5}, "C3": {"Vzz_1e21_V_per_m2": 3.35, "asymmetry": 0.02}, "C4": {"Vzz_1e21_V_per_m2": 3.42, "asymmetry": 0.11}, "C5": {"Vzz_1e21_V_per_m2": -1.87, "asymmetry": 0.21}, "C6": {"Vzz_1e21_V_per_m2": 3.33, "asymmetry": 0.1}, "C7": {"Vzz_1e21_V_per_m2": 3.37, "asymmetry": 0.0}, "C8": {"Vzz_1e21_V_per_m2": -3.16, "asymmetry": 0.03}, "C9": {"Vzz_1e21_V_per_m2": 3.3, "asymmetry": 0.12}, "H1": {"Vzz_1e21_V_per_m2": 2.77, "asymmetry": 0.05, "isotope": "2H", "quadrupole_coupling_size_MHz": 0.192, "highest_NQR_line_MHz": 0.146}, "H2": {"Vzz_1e21_V_per_m2": 2.71, "asymmetry": 0.07, "isotope": "2H", "quadrupole_coupling_size_MHz": 0.187, "highest_NQR_line_MHz": 0.144}, "H3": {"Vzz_1e21_V_per_m2": 2.73, "asymmetry": 0.05, "isotope": "2H", "quadrupole_coupling_size_MHz": 0.189, "highest_NQR_line_MHz": 0.144}, "H4": {"Vzz_1e21_V_per_m2": 2.74, "asymmetry": 0.07, "isotope": "2H", "quadrupole_coupling_size_MHz": 0.189, "highest_NQR_line_MHz": 0.145}, "H5": {"Vzz_1e21_V_per_m2": 2.74, "asymmetry": 0.05, "isotope": "2H", "quadrupole_coupling_size_MHz": 0.19, "highest_NQR_line_MHz": 0.145}, "F1": {"Vzz_1e21_V_per_m2": 27.2, "asymmetry": 0.05}, "F2": {"Vzz_1e21_V_per_m2": 27.5, "asymmetry": 0.05}, "F3": {"Vzz_1e21_V_per_m2": 27.3, "asymmetry": 0.04}}}, "structure": {"cell": {"a": 5.667, "b": 8.291, "c": 17.924}, "sites": [["Hg", "4a", 0.2187, 0.2584, 0.1183], ["C", "4a", 0.0204, 0.8615, 0.5621], ["C", "4a", 0.0496, 0.8598, 0.3209], ["C", "4a", 0.0704, 0.8289, 0.2445], ["C", "4a", 0.0728, 0.0121, 0.7391], ["C", "4a", 0.1242, 0.4581, 0.9602], ["C", "4a", 0.0943, 0.9791, 0.815], ["C", "4a", 0.2184, 0.9568, 0.3557], ["C", "4a", 0.2094, 0.4164, 0.4789], ["C", "4a", 0.2418, 0.1073, 0.7038], ["H", "4a", -0.0341, 0.9024, 0.8422], ["H", "4a", 0.0586, 0.254, 0.2839], ["H", "4a", 0.0757, 0.464, 0.792], ["H", "4a", 0.2055, 0.9826, 0.4148], ["H", "4a", 0.2268, 0.1326, 0.6447], ["F", "4a", 0.0156, 0.9707, 0.0192], ["F", "4a", 0.2156, 0.2952, 0.4289], ["F", "4a", 0.2476, 0.6497, 0.0465]], "relaxed_in": "r²SCAN+rVV10", "starting_structure": "a measured one from the Crystallography Open Database"}, "ground_state": {"method": "r²SCAN+rVV10", "program": "dft", "energy_above_hull_meV_per_atom": 409, "magnetic_order": "none"}, "notes_on_the_results": {"notes": ["Among the atoms of Hg, Vzz lies along 4 different directions.", "The remaining notes are on the crystal's structure and ground state.", "Its volume ends 6% smaller than in the measured structure from which it began. The calculation leaves out thermal and zero-point expansion.", "The ground state's band edges weren't searched for again with spin–orbit coupling, so its gap with that may be too wide."]}, "run_times": {"this_property": ["r²SCAN+rVV10 single point with electric field gradients (72 atoms, 60 k-points): 89 s on 4 vCPUs (Intel Xeon)."]}}